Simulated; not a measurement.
{"formula": "C16H18RuS2", "space_group": "P-1", "property": "Bader charges", "method": {"name": "r²SCAN+rVV10, with Bader's analysis of the density", "program": "our DFT code", "known_error": "In our tests on over 100 crystals, our DFT code's and VASP's mean charges of an element differed by 0.01 e in the median, and by about 0.3 e at most, in perchlorates, where our DFT code's match a calculation with all the electrons."}, "notes": ["Sites are numbered by element in the order of the structure's list, and are given only where an element's atoms differ by 0.05 e or more.", "A Bader charge is not an oxidation state: in a salt it's usually smaller, and in an alloy it also counts how the atoms share the space.", "Our own script averages the atoms' charges, and gives any maximum of the density on a bond between two like atoms of a non-metal or metalloid to those atoms.", "The remaining notes are on the crystal's structure and ground state.", "In a crystal of molecules, the gap in r²SCAN+rVV10 was typically 35 to 45% narrower than by G₀W₀ in our tests."], "values": {"mean_charges_e": {"Ru": 0.76, "C": -0.07, "H": 0.04, "S": -0.22}, "charges_of_unlike_sites_e": {"C1": -0.11, "C2": -0.06, "C3": -0.17, "C4": -0.04, "C5": -0.11, "C6": -0.1, "C7": -0.16, "C8": -0.01, "C9": -0.05, "C10": -0.12, "C11": -0.07, "C12": -0.04, "C13": -0.04, "C14": -0.03, "C15": -0.02, "C16": 0.09, "H1": 0.04, "H2": 0.09, "H3": 0.09, "H4": 0.1, "H5": 0.04, "H6": 0.05, "H7": 0.04, "H8": 0.02, "H9": 0.03, "H10": 0.01, "H11": 0.08, "H12": -0.01, "H13": 0.0, "H14": 0.02, "H15": 0.06, "H16": 0.03, "H17": 0.04, "H18": 0.01, "S1": -0.25, "S2": -0.19}, "mean_basin_volumes_Å3": {"Ru": 14.6, "C": 9.9, "H": 6.6, "S": 25.0}}, "structure": {"cell": {"a": 8.05, "b": 9.519, "c": 10.113, "alpha": 65.75, "beta": 83.82, "gamma": 76.96}, "sites": [["Ru", "2i", 0.086, 0.3922, 0.3889], ["C", "2i", 0.0188, 0.6815, 0.7608], ["C", "2i", 0.0416, 0.5137, 0.8233], ["C", "2i", 0.0564, 0.8353, 0.2958], ["C", "2i", 0.0766, 0.9639, 0.1665], ["C", "2i", 0.1022, 0.5548, 0.1579], ["C", "2i", 0.1438, 0.2249, 0.2837], ["C", "2i", 0.2014, 0.7184, 0.3545], ["C", "2i", 0.2144, 0.4115, 0.8638], ["C", "2i", 0.2369, 0.9798, 0.1035], ["C", "2i", 0.2659, 0.4578, 0.2028], ["C", "2i", 0.2911, 0.2923, 0.2629], ["C", "2i", 0.3628, 0.737, 0.2934], ["C", "2i", 0.3814, 0.869, 0.1687], ["C", "2i", 0.4275, 0.7871, 0.8392], ["C", "2i", 0.4444, 0.7804, 0.5905], ["C", "2i", 0.4664, 0.1901, 0.3006], ["H", "2i", 0.0347, 0.9476, 0.8838], ["H", "2i", 0.0864, 0.6815, 0.117], ["H", "2i", 0.1281, 0.7363, 0.7408], ["H", "2i", 0.157, 0.0985, 0.3391], ["H", "2i", 0.2258, 0.3574, 0.9817], ["H", "2i", 0.234, 0.3188, 0.8231], ["H", "2i", 0.2483, 0.0806, 0.0035], ["H", "2i", 0.3147, 0.4789, 0.8181], ["H", "2i", 0.3054, 0.8699, 0.8146], ["H", "2i", 0.3197, 0.8593, 0.5642], ["H", "2i", 0.3721, 0.5141, 0.1938], ["H", "2i", 0.4036, 0.6672, 0.8916], ["H", "2i", 0.4244, 0.6596, 0.6322], ["H", "2i", 0.4502, 0.0678, 0.3494], ["H", "2i", 0.4737, 0.6478, 0.3445], ["H", "2i", 0.4805, 0.1996, 0.5097], ["H", "2i", 0.5075, 0.8847, 0.1234], ["H", "2i", 0.4919, 0.8083, 0.9168], ["S", "2i", 0.144, 0.1803, 0.6203], ["S", "2i", 0.1773, 0.5397, 0.5015]], "relaxed_in": "r²SCAN+rVV10", "starting_structure": "a measured one from the Crystallography Open Database"}, "ground_state": {"method": "r²SCAN+rVV10", "program": "our DFT code", "energy_above_hull_meV_per_atom": 157, "magnetic_order": "none"}, "notes_on_the_results": {"notes": ["The remaining notes are on the crystal's structure and ground state.", "Its volume ends 6% smaller than in the measured structure from which it began. The calculation leaves out thermal and zero-point expansion."]}, "run_times": {"this_property": ["Our DFT code, r²SCAN+rVV10 single point with Bader charges (74 atoms, 60 k-points): 78 s on 16 vCPUs (Intel Xeon)."]}}